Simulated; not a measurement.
{"title": "CH₃* → CH₂* + H*, at a threefold atom at the trench's edge and the dimer atom that it bears (Ga–CH₃ and As–H) on GaAs(001)-β2(2×4)", "sort": "decomposition of an adsorbed fragment", "process": "epitaxy on GaAs from the vapour, or its doping, pretreatment or contamination", "equation": "CH₃* → CH₂* + H*", "surface": "GaAs(001)-β2(2×4): two As dimers on top and one in a trench. It is clean but for the reacting site. The site is a threefold atom at the trench's edge and the dimer atom that it bears (Ga and As), of which the first bears CH₃ and the second H. In the equation, * marks a group on the surface.", "series": [{"series": "decomposition of an adsorbed fragment, as the reaction changes (crystal: GaAs; face: (001)-β2(2×4); cover of the other sites: none; site: a threefold atom at the trench's edge and the dimer atom that it bears; other atom's group: H)", "what_changes": "the reaction", "here": "CH₃* → CH₂* + H*, at a threefold atom at the trench's edge and the dimer atom that it bears (Ga–CH₃ and As–H)"}], "method": {"slab": "The slab has 7 atomic layers, and was built at the bulk's r²SCAN+rVV10 lattice constants. Its lowest two layers are held, as is the underside's ending of H on three dangling bonds in four. The top's reconstruction and cover were chosen, and weren't tested against others. For this record DFT relaxed all but the 56 held atoms of the slab's 129 (Ga₄₄As₅₆CH₂₈), in a periodic cell of 15.97 by 15.97 Å at 90° (2.55 nm²) that is 22.5 Å high.", "dft": "Plane-wave PAW DFT in our DFT code, with a cutoff of 510 eV (around which the plane waves fade out), the single k-point (0.25, 0.25), Gaussian smearing of 0.02 eV and a dipole correction. Structures were converged on r²SCAN+rVV10's own forces, to 0.03 eV/Å unless a doubt says otherwise, by our optimiser, in which a learned potential only chooses the next point. Each energy is then a single point with a search for lower electronic states, magnetic ones included. The values in HSE06-D3(BJ), rev-vdW-DF2 and RPBE are such single points on r²SCAN+rVV10's structures, and not those methods' own minima or saddles. RPBE has no dispersion term, so can put a state that dispersion binds, as it does a large adsorbed molecule, far too high.", "search": "Paths were searched with the potential PET-MAD (PET-MAD-S 1.6, learned from r²SCAN without spin), with D3(BJ) added. From 6 choices of reacting atoms it relaxed 310 poses with the bonds half made, tried to climb from 30 of them to saddles, and drove the bonds from 30 other starts, and found 19 paths, repeats included. The choices were of these sorts: the group's H moves to a surface Ga atom that is two bonds from its site, and its C atom bonds to a surface Ga atom that is two bonds from its site; the group's H moves to a surface As atom that is three or more bonds from its site, and its C atom bonds to a surface Ga atom that is two bonds from its site. 3 of the lowest paths were then tried in DFT. The record gives one that runs downhill from the gas if there is one, and otherwise the lowest, preferring those without side reactions. Each saddle has a negative curvature in DFT, and was followed down on both sides. A lower path, or another reaction altogether, may exist.", "zero_point_terms": "They are harmonic, from the vibrations of 13 atoms at and around the reacting bonds, with all the others held. Each is for r²SCAN+rVV10's own states, and needn't suit a method whose value is between others.", "warnings": "The optimiser's points go through the program's interface for dynamics, which can warn of a trajectory's energy whenever the search jumps to an unrelated structure. A real change of electronic state at a given structure shows against its single point, and is then listed as a doubt."}, "known_errors": ["This sort of step missed our check against measurements. Against a barrier that we estimated from the measured lifetime of SiH₃ on Si(001) and an assumed prefactor, with zero-point terms added and the lowest of our mechanisms, r²SCAN+rVV10 was 0.34 eV too low (36% of its size). On the same structures the error was 0.34 eV (37%) in HSE06-D3(BJ), 0.53 eV (56%) in rev-vdW-DF2, 0.40 eV (43%) in RPBE.", "In 94 random steps of this kind, a second search with two to four times the tries found a path more than 0.1 eV lower, or one with no barrier, in 6, where barriers averaged 1.0 eV. Six slower ones hadn't ended, and neither search can find a mechanism that wasn't among its routes.", "On our structures, mostly of non-metals, VASP's single points repeated 133 of r²SCAN+rVV10's barriers to 0.008 eV on average (1% of their mean size), and 159 reaction energies to 0.012 eV (1%). A finer k-mesh moved such values by under 0.01 eV on average (under 1%), and by 0.17 eV at most.", "Energies are electronic ones, extrapolated to no smearing, with no zero-point, thermal or entropy terms and no spin–orbit coupling. They hold for this slab and coverage, and the slab's size wasn't varied for this case."], "reacting_bonds": {"site_and_mechanism": "the group's H moves to a surface As atom that is three or more bonds from its site, and its C atom bonds to a surface Ga atom that is two bonds from its site", "bonds_to_form": ["H127–As28", "C126–Ga17"], "bonds_to_break": ["C126–H127"]}, "outcome": "Two saddles were found on the path.", "values": [{"quantity": "barrier", "definition": "The energy of saddle 1 less that of the surface before the step. It's the path's largest rise from a minimum to a later saddle. In rev-vdW-DF2 and RPBE, another of the path's saddles or minima gives a larger value, which is the one given.", "eV": {"r²SCAN+rVV10": 2.92, "HSE06-D3(BJ)": 3.02, "rev-vdW-DF2": 2.87, "RPBE": 2.94}, "agreement": "The slab's 3 methods with dispersion span 0.15 eV, or 5% of r²SCAN+rVV10's value.", "zero_point_term_to_add_eV": {"r²SCAN+rVV10": -0.18}}, {"quantity": "reverse barrier", "definition": "The energy of saddle 1 less that of the path's end. It's the largest such rise on the way back from the path's end. In rev-vdW-DF2 and RPBE, another of the path's saddles or minima gives a larger value, which is the one given.", "eV": {"r²SCAN+rVV10": 1.01, "HSE06-D3(BJ)": 1.07, "rev-vdW-DF2": 1.01, "RPBE": 0.95}, "agreement": "The slab's 3 methods with dispersion span 0.06 eV, or 6% of r²SCAN+rVV10's value.", "zero_point_term_to_add_eV": {"r²SCAN+rVV10": -0.1}}, {"quantity": "reaction energy", "definition": "The energy of the path's end less that of the surface before the step. It's negative where the step releases energy. The product is the minimum in which this path ends, and may not be the lowest.", "eV": {"r²SCAN+rVV10": 1.91, "HSE06-D3(BJ)": 1.96, "rev-vdW-DF2": 1.87, "RPBE": 1.99}, "agreement": "The slab's 3 methods with dispersion agree on the sign, and span 0.09 eV, or 5% of r²SCAN+rVV10's value. RPBE, without dispersion, has the same sign as r²SCAN+rVV10.", "zero_point_term_to_add_eV": {"r²SCAN+rVV10": -0.08}}], "rate_constants": {"about": "log₁₀ of rates in s⁻¹ over one saddle at one site, by harmonic transition-state theory. Each takes its method's energies, and r²SCAN+rVV10's quantum vibrations of the atoms that the zero-point terms cover, with those under 50 cm⁻¹ raised to that. The spread is that of the methods with dispersion. It isn't the whole error, since tunnelling, other paths, anharmonic motion and the other atoms' entropy are left out. None is given where a barrier is too low for the theory, or from a molecule that the method binds by under 3kT. They haven't been checked against measurements, and aren't rates of growth or etching.", "tables": [{"of": "From the surface before the step over saddle 1. In rev-vdW-DF2 and RPBE another saddle or minimum gives a larger rise, so there the step is probably slower.", "rates": [{"celsius": 400, "log10_per_second": {"r²SCAN+rVV10": -7.7, "HSE06-D3(BJ)": -8.5, "rev-vdW-DF2": -6.6, "RPBE": -7.6}, "spread_in_decades": 1.9}, {"celsius": 550, "log10_per_second": {"r²SCAN+rVV10": -3.9, "HSE06-D3(BJ)": -4.5, "rev-vdW-DF2": -3.0, "RPBE": -3.8}, "spread_in_decades": 1.5}, {"celsius": 700, "log10_per_second": {"r²SCAN+rVV10": -1.3, "HSE06-D3(BJ)": -1.8, "rev-vdW-DF2": -0.5, "RPBE": -1.2}, "spread_in_decades": 1.3}]}, {"of": "Backwards from the path's end over saddle 1. In rev-vdW-DF2 and RPBE another saddle or minimum gives a larger rise, so there the step is probably slower.", "rates": [{"celsius": 400, "log10_per_second": {"r²SCAN+rVV10": 6.8, "HSE06-D3(BJ)": 6.4, "rev-vdW-DF2": 7.6, "RPBE": 7.5}, "spread_in_decades": 1.2}, {"celsius": 550, "log10_per_second": {"r²SCAN+rVV10": 8.2, "HSE06-D3(BJ)": 7.8, "rev-vdW-DF2": 8.8, "RPBE": 8.7}, "spread_in_decades": 1.0}, {"celsius": 700, "log10_per_second": {"r²SCAN+rVV10": 9.1, "HSE06-D3(BJ)": 8.8, "rev-vdW-DF2": 9.6, "RPBE": 9.6}, "spread_in_decades": 0.8}]}]}, "notes": ["Where two minima follow each other on the path, the saddle between them wasn't located. They can differ in conformation or in bonding.", "A separate search over sites and conformers found no product of this equation alone that lies more than 0.05 eV below this path's.", "The first search's path had its top at +3.02 eV from the surface before the step in r²SCAN+rVV10, and a saddle at which none of the step's bonds was clearly changing. So the search was repeated from another seed. This record gives the second path. The first's last energy is +1.91 eV."], "states": {"about": "All of these are r²SCAN+rVV10's, unless a key names another method. An atom's number is its place in the cell, and a bonded neighbour is any atom within about 1.3 times the sum of the covalent radii, which at a saddle can be a mere contact. Energies count from the surface before the step, with any arriving gas far away. An imaginary wavenumber is from DFT's curvature along a direction that the optimiser's model gave, so its size is a lower limit. Stiff vibrations are the harmonic ones above 1300 cm⁻¹, of the atoms around the reacting bonds alone. Bader's charges are left out where their basins were doubtful, and on a slab with covalent bonds between like atoms, where their signs can mislead. Löwdin's are on another scale, and are too positive by the electrons that their orbitals miss, as their mean shows. Atoms' moments are Hirshfeld's. A slab's gap and edges are those of the whole thin slab at its k-points, surface states and underside included, so they aren't the material's own. Those points omit Γ, so they can overstate even the slab's gap, and serve only to compare states. The dipole is the whole cell's, and is positive where its positive end is on top.", "in_order": [{"state": "the surface before the step", "is": "a minimum", "energy_eV": 0.0, "lengths_Å": {"H127–As28": 3.63, "C126–Ga17": 4.6, "C126–H127": 1.09}, "stiff_vibrations_per_cm": [1439, 1442, 3029, 3114, 3121], "bonded_neighbours_Å": {"Ga17": "As6 2.40, As31 2.40, As35 2.44", "As28": "Ga41 2.47, Ga44 2.48, As24 2.54", "C126": "H129 1.09, H128 1.09, H127 1.09, Ga14 1.96", "H127": "C126 1.09"}, "loewdin_charges_e": {"Ga17": 0.23, "As28": -0.1, "C126": -0.73, "H127": 0.21, "mean of all atoms": 0.03}, "gap_eV": {"r²SCAN+rVV10": 1.56, "HSE06-D3(BJ)": 2.0}, "band_edges_from_the_vacuum_eV": {"r²SCAN+rVV10": {"highest_filled": -5.18, "lowest_empty": -3.62}, "HSE06-D3(BJ)": {"highest_filled": -5.4, "lowest_empty": -3.4}}, "dipole_e_Å": -0.6}, {"state": "the path's start", "is": "a minimum", "energy_eV": 0.01, "lengths_Å": {"H127–As28": 3.39, "C126–Ga17": 4.6, "C126–H127": 1.09}}, {"state": "saddle 1", "is": "a saddle", "energy_eV": 2.92, "lengths_Å": {"H127–As28": 1.54, "C126–Ga17": 5.03, "C126–H127": 2.37}, "angles_deg": {"C126–H127–As28": 140, "H127–C126–Ga17": 149}, "imaginary_wavenumber_per_cm": 276, "stiff_vibrations_per_cm": [1333, 1954, 3030, 3128], "bonded_neighbours_Å": {"Ga17": "As6 2.39, As31 2.40, As35 2.45", "As28": "H127 1.54, Ga44 2.48, Ga41 2.50, As24 2.56", "C126": "H128 1.09, H129 1.09, Ga14 1.89", "H127": "As28 1.54"}, "loewdin_charges_e": {"Ga17": 0.24, "As28": 0.14, "C126": -0.79, "H127": 0.08, "mean of all atoms": 0.03}, "gap_eV": {"r²SCAN+rVV10": 0.85, "HSE06-D3(BJ)": 1.18}, "dipole_e_Å": -0.81}, {"state": "intermediate 1", "is": "a minimum", "energy_eV": 2.89, "lengths_Å": {"H127–As28": 1.51, "C126–Ga17": 4.88, "C126–H127": 2.9}}, {"state": "intermediate 2", "is": "a minimum", "energy_eV": 2.83, "lengths_Å": {"H127–As28": 1.51, "C126–Ga17": 4.18, "C126–H127": 3.62}}, {"state": "saddle 2", "is": "a saddle", "energy_eV": 2.87, "lengths_Å": {"H127–As28": 1.51, "C126–Ga17": 3.37, "C126–H127": 4.3}, "angles_deg": {"C126–H127–As28": 124, "H127–C126–Ga17": 142}, "imaginary_wavenumber_per_cm": 88, "stiff_vibrations_per_cm": [1348, 2187, 3089, 3201], "bonded_neighbours_Å": {"Ga17": "As31 2.45, As6 2.48, As35 2.60", "As28": "H127 1.51, As24 2.51, Ga41 2.51, Ga44 2.53", "C126": "H128 1.09, H129 1.09, Ga14 1.92", "H127": "As28 1.51"}, "loewdin_charges_e": {"Ga17": 0.07, "As28": 0.15, "C126": -0.59, "H127": 0.05, "mean of all atoms": 0.03}, "moments_muB": {"cell": 0.0, "C126": 0.6, "Ga17": -0.36}, "gap_eV": {"r²SCAN+rVV10": 0.8, "HSE06-D3(BJ)": 1.03}, "dipole_e_Å": -0.77}, {"state": "the path's end", "is": "a minimum", "energy_eV": 1.91, "lengths_Å": {"H127–As28": 1.51, "C126–Ga17": 2.07, "C126–H127": 5.35}, "stiff_vibrations_per_cm": [1372, 2185, 3042, 3121], "bonded_neighbours_Å": {"Ga17": "C126 2.07, As31 2.45, As6 2.46, As35 2.73", "As28": "H127 1.51, As24 2.51, Ga41 2.51, Ga44 2.54", "C126": "H129 1.09, H128 1.09, Ga14 2.02, Ga17 2.07", "H127": "As28 1.51"}, "loewdin_charges_e": {"Ga17": 0.28, "As28": 0.15, "C126": -0.73, "H127": 0.04, "mean of all atoms": 0.03}, "gap_eV": {"r²SCAN+rVV10": 1.49, "HSE06-D3(BJ)": 1.94}, "dipole_e_Å": -0.73}]}, "structures": {"about": "Positions in Å of the reacting groups and the atoms that hold them, with the vacuum along +z. The slab is periodic in its plane, so two bonded atoms may be printed a cell apart. The minima and saddles are r²SCAN+rVV10's.", "the path's start": "As6 8.03 9.29 15.58; Ga14 10.20 6.12 14.12; Ga17 9.51 9.84 13.78; As24 14.08 0.73 12.82; As28 14.03 3.27 12.81; As31 10.15 7.94 12.45; As35 10.09 11.98 12.77; Ga41 15.90 3.92 11.35; Ga44 12.16 3.88 11.29; C126 11.76 6.12 15.30; H127 12.59 5.62 14.80; H128 12.06 7.14 15.54; H129 11.54 5.59 16.23", "saddle 1": "As6 8.06 9.27 15.61; Ga14 10.55 6.08 14.08; Ga17 9.53 9.81 13.80; As24 14.06 0.71 12.83; As28 13.98 3.24 12.50; As31 10.16 7.92 12.46; As35 10.10 11.95 12.76; Ga41 16.06 3.98 11.33; Ga44 11.95 3.92 11.23; C126 12.30 5.70 14.67; H127 13.70 3.98 13.82; H128 12.90 6.54 15.02; H129 12.33 4.86 15.37", "saddle 2": "As6 8.00 9.25 15.65; Ga14 10.16 6.29 14.10; Ga17 9.97 9.64 14.20; As24 14.07 0.68 12.80; As28 14.04 3.16 12.43; As31 10.06 8.00 12.39; As35 10.11 11.87 12.86; Ga41 16.13 3.95 11.29; Ga44 11.94 3.92 11.23; C126 11.57 6.87 15.27; H127 14.01 3.62 13.86; H128 11.51 6.78 16.35; H129 12.51 7.24 14.89", "the path's end": "As6 7.94 9.29 15.63; Ga14 10.16 6.55 14.15; Ga17 9.98 9.40 14.25; As24 14.08 0.68 12.80; As28 14.05 3.16 12.43; As31 9.97 8.02 12.24; As35 10.14 11.79 12.94; Ga41 16.14 3.94 11.29; Ga44 11.94 3.93 11.26; C126 11.20 7.98 15.12; H127 14.03 3.61 13.87; H128 11.19 7.94 16.21; H129 12.23 8.04 14.76"}, "run_times": ["relaxations with the learned potential PET-MAD and D3(BJ) (129 atoms): 34 s on 8 vCPUs (Intel Xeon).", "search for the step's paths with the learned potential PET-MAD and D3(BJ), 2 runs (129 atoms): 3,856 to 4,945 s each on 16 vCPUs (AMD EPYC, Intel Xeon).", "r²SCAN+rVV10 relaxation in our DFT code, with the learned potential PET-MAD choosing the steps, 3 runs (129 atoms): 106 to 258 s each on 16 vCPUs (AMD EPYC, Intel Xeon).", "r²SCAN+rVV10 single point in our DFT code, with a search for lower electronic states, 20 runs (129 atoms): 177 to 1,551 s each on 16 vCPUs (AMD EPYC, Intel Xeon, Intel Xeon 6975P-C).", "r²SCAN+rVV10 search for saddles and their ends in our DFT code, with the learned potential PET-MAD choosing the steps, 4 runs (129 atoms): 6,886 to 54,129 s each on 16 vCPUs (Intel Xeon).", "rev-vdW-DF2 single point in our DFT code, with a search for lower electronic states (129 atoms): 131 s on 16 vCPUs (AMD EPYC).", "RPBE single point in our DFT code, with a search for lower electronic states (129 atoms): 174 s on 16 vCPUs (AMD EPYC).", "HSE06-D3(BJ) single point in our DFT code, with a search for lower electronic states (129 atoms): 2,992 s on 16 vCPUs (AMD EPYC 9755).", "rev-vdW-DF2 single points on 3 structures in our DFT code, with a search for lower electronic states, 2 runs (129 atoms): 816 to 825 s each on 16 vCPUs (Intel Xeon).", "RPBE single points on 3 structures in our DFT code, with a search for lower electronic states, 2 runs (129 atoms): 724 to 875 s each on 16 vCPUs (Intel Xeon).", "HSE06-D3(BJ) single points on 3 structures in our DFT code, with a search for lower electronic states, 2 runs (129 atoms): 106 to 138 s each on one H100.", "r²SCAN+rVV10 force constants by finite differences in our DFT code, 7 runs (129 atoms): 2,132 to 9,786 s each on 16 vCPUs (AMD EPYC, Intel Xeon).", "search for the lowest product with the learned potential PET-MAD and D3(BJ) (129 atoms): 303 s on 16 vCPUs (Intel Xeon)."]}